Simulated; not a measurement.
{"material": "amorphous Si₅₈Ca₁₆Ti₁₅B₁₁ oxide", "nominal_atomic_percent": {"B": 3.95, "Ca": 5.75, "O": 64.09, "Si": 20.83, "Ti": 5.39}, "how_its_cells_were_made": "The learned potential PET-MAD-S 1.6 cooled 6 melts of about 101 atoms (starting temperature 4100 to 4300 K) at 110 to 120 K/ps, with its pressure corrected to DFT's, to 45% of their starting temperature, and then to 300 K in a few ps. VASP, in r²SCAN+rVV10 without spin, then relaxed each glass's atoms and volume at 0 K. Springs kept the hot anions from pairing. So fast a quench leaves more disorder than a real glass has, and the composition may really crystallise or unmix.", "cells": 6, "density": {"method": "The volume that VASP's r²SCAN+rVV10 gave after the learned potential's quench.", "known_error": "It was 4% from the measured density (root mean square) in 45 oxide glasses and dense films.", "caution": "Some of these results are doubtful; see the notes after them.", "g_per_cm3": 2.51, "notes_on_the_results": {"caution": ["In cell 3, 8.8% of the volume lies over 2.2 Å from any atom, where another cell of this glass has 3%. Such holes can put the density, the conductivity and the dielectric constants far under a dense film's."]}}, "thermal_conductivity": {"method": "Calculated by the harmonic theory of Allen and Feldman, in r²SCAN+rVV10 without spin, by our plane-wave PAW DFT code. That relaxed each cell's atoms again at its volume, to 0.003 eV/Å, and found its force constants by perturbation theory, at 500 eV and Γ. They were interpolated to 4×4×4 wavevectors, with the long-ranged forces of the Born charges. A mode's diffusivity sums its couplings to the others by the heat flux, and we gave that sum's delta function a Gaussian's standard deviation of 1.4 meV, which is four spacings of the lower half of the modes. The modes have Bose–Einstein statistics, and the structure is frozen at every temperature. Anharmonicity, the long free paths of sound waves, any electrons' heat and a film's interfaces are left out.", "known_error": "It usually reads low, and it failed its check on films. For about 55 bulk oxide glasses at room temperature, it gave a median 0.8 of the measured value, and 0.65 to 1.1 for eight in ten. About a quarter of those were measured as diffusivities, which we multiplied by our own heat capacities. For 19 oxide and nitride films the median was 0.8 too, but that range was 0.5 to 1.6, and it predicted the changes between one laboratory's films no better than assuming none. In–Zn and In–Ga–Zn oxides read 0.45 to 0.75, and no oxide of Hf or Zr could be checked. Other temperatures are nearly unchecked, and the cold values can be much lower still, as Si₃N₄'s was at 100 K.", "numerical_tests": "In tests on three to fourteen oxide cells each, other k-points, a higher cutoff or HSE06 moved the value at 300 K by under 2%. Twice the atoms moved Al₂O₃'s by 2%, and SiO₂'s by −1 ± 8%. VASP's force constants, with our own sum, agreed within 3% in two cells.", "cautions": ["Some of these results are doubtful; see the notes after them."], "at_300_k_w_per_m_k": 0.805, "its_standard_error_over_the_cells": 0.02, "by_cell_at_300_k_w_per_m_k": {"1": 0.841, "2": 0.82, "3": 0.717, "4": 0.802, "5": 0.873, "6": 0.78}, "thermal_diffusivity_at_300_k_mm2_per_s": 0.439, "by_temperature_w_per_m_k": {"100 K": 0.431, "150 K": 0.581, "200 K": 0.681, "250 K": 0.752, "300 K": 0.805, "400 K": 0.878, "500 K": 0.923, "600 K": 0.952}, "notes_on_the_results": {"cautions": ["In cells 2 and 5, some interpolated modes away from Γ are imaginary, and are left out."]}}, "minimum_thermal_conductivity": {"method": "Cahill and Pohl's formula, for comparison, with the speeds of sound from Voigt's averages of VASP's r²SCAN+rVV10 elastic constants. For those a learned potential proposed how the ions follow a strain.", "known_error": "For about 75 oxides and nitrides, the value at 300 K was a median 1.0 times the measured one, and 0.7 to 1.6 for eight in ten. Such cells' Young's moduli average about a fifth under the measured ones, so the speeds are probably a tenth low.", "longitudinal_and_transverse_speeds_km_per_s": [5.49, 3.03], "at_300_k_w_per_m_k": 0.97, "at_high_temperature_w_per_m_k": 1.1}, "thermodynamics": {"method": "Our harmonic sums over the same r²SCAN+rVV10 modes of our DFT code, at constant volume.", "known_error": "They weren't checked against measurements. They leave out anharmonicity, expansion, the glass transition and the configurational entropy.", "heat_capacity_j_per_g_k": {"100 K": 0.28, "150 K": 0.429, "200 K": 0.55, "250 K": 0.649, "300 K": 0.731, "400 K": 0.853, "500 K": 0.935, "600 K": 0.991}, "vibrational_entropy_at_300_k_j_per_k_and_mole_of_atoms": 15.7, "zero_point_energy_mev_per_atom": 96.8}, "vibrations": {"method": "Our sums over the same harmonic r²SCAN+rVV10 modes and Allen–Feldman diffusivities of our DFT code, with the cells pooled. A participation ratio is 1 where all atoms share a mode's energy equally.", "known_error": "They weren't checked against measurements. In four cells of various glasses, VASP's wavenumbers agreed within about 5 cm⁻¹ (root mean square). So small a cell describes the lowest band poorly, and overstates a localised mode's participation ratio.", "columns": ["per cent of the modes", "their mean diffusivity in mm²/s", "per cent of the conductivity at 300 K", "their mean participation ratio at Γ", "per cent of the infrared intensity at Γ, by the Born charges of every cell"], "by_wavenumber_per_cm": {"0 to 100": [7.1, 0.838, 21.3, 0.43, 0.3], "100 to 200": [13.5, 0.621, 29.2, 0.42, 1.2], "200 to 300": [13.4, 0.47, 20.4, 0.43, 2.8], "300 to 400": [12.8, 0.336, 12.4, 0.44, 5.8], "400 to 500": [10.9, 0.277, 7.6, 0.4, 9.6], "500 to 600": [6.4, 0.231, 3.1, 0.32, 5.4], "600 to 700": [6.1, 0.196, 2.0, 0.26, 4.8], "700 to 800": [5.8, 0.184, 1.5, 0.22, 5.9], "800 to 900": [4.6, 0.092, 0.5, 0.13, 9.4], "900 to 1000": [5.2, 0.168, 0.7, 0.13, 18.6], "1000 to 1100": [6.5, 0.199, 0.8, 0.16, 17.5], "1100 to 1200": [4.6, 0.222, 0.5, 0.13, 8.8], "1200 to 1300": [1.5, 0.096, 0.0, 0.05, 3.3], "1300 to 1400": [0.8, 0.108, 0.0, 0.03, 2.7], "1400 to 1500": [0.8, 0.09, 0.0, 0.03, 3.7], "1500 to 1600": [0.1, 0.062, 0.0, 0.03, 0.3]}}, "dielectric_response": {"method": "Perturbation theory in r²SCAN+rVV10 by our DFT code, on a shifted 2×2×2 mesh, with the ions' part from the harmonic modes at Γ. One soft mode can dominate that part in a cell, so these are medians over every cell.", "known_error": "These weren't themselves checked against measurements. In 356 oxide cells both constants were a median 2% above those of a method in VASP, whose static constant erred by about 25% against measured oxides. That one was 1.6 to 1.8 times too high for five of nine films with much La or Zr, and only 0.4 to 0.6 of the four highest measured constants, those of Nb₂O₅, SrTa₂O₆, LaLuO₃ and a bismuth borate.", "electronic_dielectric_constant": 2.6, "static_dielectric_constant": 6.54, "mean_born_charges_e": {"B": 2.29, "Ca": 2.39, "O": -1.77, "Si": 3.34, "Ti": 3.88}}, "run_times": ["r²SCAN+rVV10 relaxation, perturbation theory with a field and Allen–Feldman sums in our DFT code, 6 runs (100 to 103 atoms): 418 to 602 s each on 16 vCPUs (AMD EPYC)."]}